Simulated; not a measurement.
{"formula": "BaAu4In2", "space_group": "I4/mmm", "property": "Mössbauer parameters", "of": {"nucleus": "197Au"}, "method": {"name": "r²SCAN", "program": "dft", "known_error": "Those of linear gold(I) were 11 to 38% too small, and those of square-planar gold(III) up to 1.9 mm/s off, most of all where the measured one is near zero."}, "notes": ["Spin–orbit coupling is left out, which can move the gradients at and beside Au and In. In our tests it moved some heavy elements' by next to nothing, and Bi's in Bi₂Se₃ by over half.", "Where the asymmetry is near 1, the signs and Vzz's axis say little.", "The line was fitted to shifts from −1.47 to +2.45 mm/s, so one outside that range may be further off."], "values": {"sites": {"Au": {"isomer_shift_mm_per_s": null, "quadrupole_splitting_mm_per_s": 0.85, "Vzz_1e21_V_per_m2": 7.1, "asymmetry": 0.91, "Vzz_axis": "at right angles to c"}}}, "structure": {"cell": {"a": 7.309, "c": 5.897}, "sites": [["Ba", "2a", 0, 0, 0], ["Au", "8h", 0.3085, 0.3085, 0], ["In", "4d", 0, 0.5, 0.25]], "relaxed_in": "r²SCAN", "starting_structure": "a calculated one from the Alexandria database"}, "ground_state": {"method": "r²SCAN", "program": "dft", "energy_above_hull_meV_per_atom": 51, "magnetic_order": "none"}, "notes_on_the_results": {"notes": ["The parameters are for atoms at rest. Velocities are for the γ ray of 77.3 keV. The splitting has the sign of eQVzz, for the ground level's tabulated quadrupole moment Q of +547 mb (Stone, IAEA, INDC(NDS)-0833, 2021).", "At Au the isomer shift comes out as +3.17 mm/s.", "By Löwdin's projections in the DFT code, Au's d orbitals hold 9.70 electrons, and dxy + dx²−y² − (dxz + dyz)/2 − dz² is −0.02, with z along the axis of Vzz. These counts move charge from anions to cations, so they compare only between sites with like neighbours, and to about 0.03 electron. A positive imbalance makes Vzz more positive, but uneven p orbitals, which aren't counted, often outweigh it.", "The isomer shift is against a source in Pt, from the density at the nucleus by a straight line that is fitted to the measured shifts of 12 sites. It misses those by nearly a fifth of their range, so the shift isn't given as a value."]}, "run_times": {"this_property": ["r²SCAN single point with electric field gradients (7 atoms, 14×14×14 k-mesh): 93 s on 4 vCPUs (Intel Xeon).", "r²SCAN single point with electric field gradients on a coarser k-mesh as a check (7 atoms, 11×11×11 k-mesh): 43 s on 4 vCPUs (Intel Xeon).", "r²SCAN single point (7 atoms, 9×9×9 k-mesh): 23 s on 4 vCPUs (Intel Xeon).", "Together these used 11 vCPU-minutes."]}}